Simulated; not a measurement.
{"formula": "CrMn2Ru5", "space_group": "Cm", "property": "plasma frequency and Fermi velocity", "method": {"name": "r²SCAN", "program": "The DFT code and BoltzTraP2 26.3.1", "known_error": "In our tests on 28 metals, its plasma frequencies missed the measured ones by 13% in the median and were mostly too high, most of all in the magnets Fe and FeSn, at 1.7 and 2.6 times the measured."}, "notes": ["BoltzTraP2 interpolated the bands from 1957 irreducible k-points. The sums over the Fermi surface are at 300 K, without spin–orbit coupling. The plasma frequency is Drude's, unscreened. All electrons are taken to have one mean free path λ, which isn't calculated. Correlations that make electrons heavier are left out.", "These are the figures of the magnetic order that is given, and can change much with that order.", "The remaining notes are on the crystal's structure and ground state.", "r²SCAN puts the magnetic metals Cr, Fe and Co too low in energy beside many of their compounds, so one that has been made can seem unstable, most of all where that element is among its competing phases.", "r²SCAN can give a metal moments that are too large, or that the real one lacks, and can choose the wrong order."], "caution": "The crystal's structure or ground state is in some doubt; see the notes after the results.", "values": {"plasma_frequency_eV": 3.47, "rms_fermi_velocity_1e5_m_per_s": 2.64, "resistivity_times_mean_free_path_1e-16_ohm_m2": 12.6, "lowest_plasma_frequency_eV": 2.35, "highest_plasma_frequency_eV": 4.15, "resistivity_times_mean_free_path_along_best_axis_1e-16_ohm_m2": 8.82, "resistivity_times_mean_free_path_along_worst_axis_1e-16_ohm_m2": 23.3}, "structure": {"cell": {"a": 8.575, "b": 5.413, "c": 6.311, "beta": 132.83}, "sites": [["Cr", "2a", 0, 0, 0], ["Mn", "2a", 0.0832, 0, 0.6657], ["Mn", "2a", 0.5043, 0, 0.0017], ["Ru", "2a", 0.5907, 0, 0.6686], ["Ru", "4b", 0.2502, 0.249, 0.4958], ["Ru", "4b", 0.3365, 0.25, 0.1674]], "relaxed_in": "r²SCAN", "starting_structure": "a calculated one from the Alexandria database"}, "ground_state": {"method": "r²SCAN", "program": "dft", "energy_above_hull_meV_per_atom": 77, "magnetic_order": "antiferromagnetic"}, "notes_on_the_results": {"notes": ["The plasma frequency is 4.15 eV along b, 3.65 normal to the ab plane and 2.35 along a, with a root mean square of 3.47. On their own k-mesh, these sums have 0.89 states per eV and atom at the Fermi level.", "The resistivity times λ is 8.82 × 10⁻¹⁶ Ω m² along b, 12.3 normal to the ab plane and 23.3 along a, with a harmonic mean of 12.6.", "The remaining notes are on the crystal's structure and ground state.", "The ground state leaves out spin–orbit coupling, which is strong on Ru, and can change or remove the moments, and with them the order and any gap."]}, "run_times": {"this_property": ["r²SCAN single point with band energies, 13 runs (16 atoms, 405 k-points, spin-polarised): from 67 s (bands at 107 k-points) to 2.5 min (bands at 320 k-points) on 16 vCPUs (AMD EPYC), summing to 24 min.", "BoltzTraP2, band interpolation and Boltzmann transport, 4 runs (16 atoms): from 5 s (30 bands, 107 irreducible k-points) to 22 s (32 bands, 1,957 irreducible k-points) on 4 vCPUs (AMD EPYC), summing to 40 s.", "Together these used 6.4 vCPU-hours."]}}